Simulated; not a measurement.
{"formula": "Fe5Ni4", "space_group": "I4/mmm", "property": "relaxed structure and formation energy", "method": {"name": "r²SCAN", "program": "dft", "known_error": "On magnetic metals in our tests, it missed measured formation enthalpies by 0.08 eV per atom and volumes by 2% on average. Its competing phases and elements may have used one too. Put on one zero, their energies agreed within 0.13 meV per atom in nine of ten, but about one magnetic run in fifty ended in another state."}, "notes": ["A learned potential took the relaxation's first steps, and DFT finished it. No distortion of lower symmetry was looked for, except any that an order of spins or orbitals brings, so the crystal may be unstable against one.", "The hull is built from a list of measured and predicted phases of these elements, in the same method. Most of those were relaxed by a learned potential and then loosely by DFT, which in a few left the potential's cell as it was.", "In our tests the cohesive energies of 22 transition metals missed by 0.4 eV per atom on average, and a compound carries its elements' errors in proportion.", "The states at the Fermi level are averaged over about 0.1 eV.", "A label such as Fe1 counts that element's sites, in the structure's order.", "The formation energy is relative to ferromagnetic bcc Fe and ferromagnetic fcc Ni.", "Our list of phases has no other structure of this formula, so none was compared.", "r²SCAN puts the magnetic metals Cr, Fe and Co too low in energy beside many of their compounds, so one that has been made can seem unstable, most of all where that element is among its competing phases. In our tests, the formation energies of CoSb, Co₂P, Zr₂Co, HfCo₂, FeGe, FeSi and Cr₃Si lay about 0.1 to 0.2 eV per atom above measured ones, but those of Pt's alloys with Cr or Fe (CrPt₃, FePt, FePt₃ and Fe₃Pt) lay about as far below.", "r²SCAN can give a metal moments that are too large, or that the real one lacks, and can choose the wrong order."], "values": {"formation_energy_eV_per_atom": -0.053, "energy_above_hull_meV_per_atom": 43, "cohesive_energy_eV_per_atom": 4.71, "band_gap_eV": 0.0, "states_at_fermi_level_per_eV_per_atom": 0.43, "unenhanced_sommerfeld_coefficient_mJ_per_K2_per_mol_of_atoms": 1.02, "density_g_per_cm3": 8.37, "volume_Å3_per_atom": 11.32, "magnetic_order": "ferromagnetic", "kind_of_order_is_decided_in_this_method": true, "net_moment_μB_per_formula_unit": 17.02, "dimensions_of_bonding": 3, "is_polar": false, "nearest_neighbours_Å": {"Fe–Fe": 2.44, "Fe–Ni": 2.49}, "neighbours": {"Fe1": "4 Fe at 2.44 Å and 8 Ni at 2.54 Å [cuboctahedron]", "Fe2": "6 Fe (1 at 2.44, 4 at 2.59 and 1 at 2.60 Å) and 6 Ni (2 at 2.49 and 4 at 2.51 Å) [cuboctahedron]", "Ni": "8 Fe (2 at 2.49, 4 at 2.51 and 2 at 2.54 Å) and 4 Ni (2 at 2.51 and 2 at 2.52 Å) [cuboctahedron]"}, "lowest_mixture_of_other_formulas": [{"formula": "FeNi", "space_group": "P4/mmm", "share_of_atoms": 0.857, "formation_energy_eV_per_atom": -0.105, "structure_is_from": "the Materials Project"}, {"formula": "Fe8Ni", "space_group": "I4/mmm", "share_of_atoms": 0.143, "formation_energy_eV_per_atom": -0.044, "structure_is_from": "Alexandria"}], "energy_above_that_mixture_meV_per_atom": 43}, "structure": {"cell": {"a": 7.484, "c": 3.64}, "sites": [["Fe", "2a", 0, 0, 0], ["Fe", "8i", 0.3261, 0, 0], ["Ni", "8h", 0.3322, 0.3322, 0]], "relaxed_in": "r²SCAN", "before_relaxation": {"source": "a calculated one from the Alexandria database", "space_group": "I4/mmm", "cell": {"a": 7.547, "c": 3.603}, "sites": [["Fe", "2a", 0, 0, 0], ["Fe", "8i", 0.3289, 0, 0], ["Ni", "8h", 0.3335, 0.3335, 0]]}}, "notes_on_the_results": {"notes": ["The relaxed crystal is itself among the listed phases, one from Alexandria."]}, "run_times": {"relaxation_and_ground_state": ["The learned potential PET-OMat, first guess at the structure, which DFT may not use (9 atoms): 9 s on 4 vCPUs (AMD EPYC).", "r²SCAN single point, 6 runs (9 atoms): from 5 s (81 k-points, spin-polarised) to 35 s (648 k-points, spin-polarised, light settings) on 4 vCPUs (AMD EPYC), summing to 98 s.", "r²SCAN single point, 10 runs (spin-polarised): from 9 s (9 atoms, 648 k-points, light settings) to 22 s (18 atoms, 450 k-points) on 16 vCPUs (AMD EPYC), summing to 2.4 min.", "r²SCAN relaxation, 4 runs (spin-polarised): from 13 s (9 atoms, 375 k-points, 6 steps) to 24 s (18 atoms, 180 k-points, 7 steps) on 16 vCPUs (AMD EPYC), summing to 78 s.", "r²SCAN single point (9 atoms, 648 k-points, spin-polarised, light settings): 65 s on 4 vCPUs (AMD EPYC).", "r²SCAN single point with band energies (9 atoms, 1,029 k-points, bands at 229 k-points, spin-polarised): 18 s on 16 vCPUs (AMD EPYC).", "Together these used 75 vCPU-minutes."]}}